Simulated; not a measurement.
{"site": "a vacancy of O", "place": "1.5 Å into the amorphous SiO₂ from interface 1, β-Ga₂O₃(-201) under amorphous SiO₂", "stack": "amorphous SiO₂ on β-Ga₂O₃(-201)", "model": "The clean cell has 249 atoms and is 10.6 × 10.6 Å in the plane. It repeats 14 Å of β-Ga₂O₃ and 13 Å of amorphous SiO₂, with no vacuum. The periodic stack has 14 Å of β-Ga₂O₃(-201), at its own lattice, and 13 Å of amorphous SiO₂, with two abrupt interfaces and no hydrogen. The glass was melted and quenched between the crystal's faces, with springs to keep the crystal whole, on the learned potential NEP89, and then annealed on the learned potential PET-MAD, while a restraint kept the layers from polarising along the normal. This one was chosen from 8 that r²SCAN relaxed, by their energies, gaps, built-in fields and odd coordinations. r²SCAN aged it by keeping whichever of 210 local disturbances lowered it, and relaxed its atoms and its period. In r²SCAN its highest filled orbital is a tail state, mostly on one O atom. It is one model of many possible local structures. In HSE06 the clean stack has filled states on O up to 0.4 eV over the crystal's valence edge, which can take a hole from a defect.", "method": "Plane-wave PAW DFT in our DFT code, with waves that fade out about a cutoff of 510 eV and end at 561, the one k-point (¼, ¼, ¼) and 0.01 eV of Gaussian smearing. A model of springs sketched routes for this step, with its possible partners and the sides from which they meet. PET-MAD and another learned potential followed those, and proposed 5 routes. The meta-GGA r²SCAN took a single point at each one's top, and relaxed the ends of each, with all atoms free in a fixed lattice. It ran a climbing-image nudged elastic band of five inner images on 2 of them, and the one with about the lowest top is given, with a preference for the named bonds and for low ends. The screened hybrid HSE06 then relaxed that route's ends and band again. The values in the double range-separated hybrid HISS are single points on HSE06's structures. The values in r²SCAN+rVV10 and the GGA RPBE are single points on r²SCAN's structures. The periodic images of each stage's fitted dipole are removed by this study's own model of layered dielectrics. Every functional's start, top and end were solved with a search for lower electronic states. This is one step at one site of one model, and another mechanism can be lower. The energies have no vibrations, tunnelling or temperature.", "known_errors": "Against 10 measured activation energies of H₂'s reaction with dangling bonds and of the H's loss, with zero-point terms, HSE06 was 0.35 eV off on average (16% of their size). That missed our marks, but beat predicting no change between like cases. The others' mean misses were: HISS 0.36 eV (17%), r²SCAN 0.39 eV (18%). At the Si and Ge of a channel, its barriers counted from H₂ in the gas were on average 0.33 eV too low (21%), and its energies to free an H atom 0.48 eV too high (18%). Some of the measured barriers count from H₂ dissolved in the oxide, which could move that first error by 0.1 eV (6%) either way. Those are all in Si, SiGe, SiC or SiO₂, and no other material's, passivant's or step's energy was checked. In 162 cases drawn at random, a wider search from another seed found a top over 0.1 eV lower in r²SCAN for 11, by up to 1.05 eV (65% of its barrier). In 124 cases, VASP's r²SCAN barrier on the same structures differed by 0.01 eV on average (0.9%). A site alone was relaxed once from the clean stack's structure, with no search for lower forms. ", "notes": ["The path was begun for the named step, so a more direct one between these ends can be much lower.", "In HSE06 and r²SCAN the step between the relaxed ends differs from its name, as Si165–Si174 is parted at both ends.", "In HSE06 and r²SCAN an atom over 5 Å away moves by over 0.4 Å between the ends, so the energies may include a change in the stack itself.", "In r²SCAN the path passes a well of at least 0.26 eV, so it is more than one step, and only one of its tops was climbed.", "In r²SCAN another route's end, with the products placed otherwise, lies 0.21 eV under this one's, so the barrier from there is that much higher."], "conventions": "The reaction energy is the end's less the start's. Each is this route's own local minimum, with the reactants or the products side by side, and their lowest form can lie well under it. Atoms keep their numbers in the clean stack, but for added ones and the site's own H, which follow those, and z runs across the layers. Each near atom is given in one periodic image, so a bond may cross the cell's edge. An IAO charge is an atom's charge in our DFT code's intrinsic atomic orbitals.", "bonds_in_HSE06": {"broken": ["Ga59–O220", "F250–H251"], "formed": ["Ga46–O124", "Ga50–O129", "Ga59–O104", "Si165–H251", "Si174–F250"]}, "barrier_eV": {"HSE06": 0.12, "HISS": 0.12}, "reverse_barrier_eV": {"HSE06": 2.69, "HISS": 3.07}, "reaction_energy_eV": {"HSE06": -2.57, "HISS": -2.96}, "agreement_of_the_functionals": {"spread_of_the_barrier": "0.05 eV, or 42% of HSE06's barrier", "all_give_the_reaction_energy_one_sign": true}, "paths": {"HSE06": {"distance_along_it_angstrom": [0.0, 1.76, 5.07, 6.92, 10.14, 12.16, 14.19], "uncorrected_energy_eV": [0.0, 0.12, -0.69, -0.63, -0.79, -1.59, -2.55], "lengths_angstrom": {"Ga46–O124": [2.39, 2.28, 2.0, 1.98, 1.98, 1.96, 2.02], "Ga50–O129": [2.55, 2.5, 2.29, 2.15, 2.15, 2.3, 2.22], "Ga59–O104": [3.19, 3.21, 3.24, 2.17, 2.1, 2.09, 2.14], "Ga59–O220": [2.04, 1.99, 2.22, 3.61, 4.53, 4.42, 4.62], "Si165–Si174": [2.69, 2.57, 3.74, 4.07, 4.16, 4.22, 4.4], "Si165–H251": [3.35, 3.06, 3.28, 3.17, 3.03, 1.52, 1.44], "Si174–F250": [3.32, 2.12, 1.57, 1.57, 1.56, 1.58, 1.57], "F250–H251": [0.97, 1.46, 2.61, 3.16, 3.9, 2.63, 1.99]}}}, "rates": {"about": "Estimates as (kT/h) exp(−barrier/kT), with any zero-point term above, and with no entropy or tunnelling. They are for atoms that already lie as at that end, so the supply of a reactant isn't in them. A barrier under 0.15 eV has none, nor has a path with no top between its ends, or an end that is held or that lies over a dip. The isotope ratio is from the harmonic partition functions of the modes above. An error of 0.1 eV is a factor of 18 at 125 °C, and of 6 at 400 °C.", "forward at 125 °C": {"rate_over_that_with_D_for_every_moving_H": 0.9}, "forward at 400 °C": {"rate_over_that_with_D_for_every_moving_H": 1.0}, "reverse at 125 °C": {"log10_per_second": {"HSE06": -21.7, "HISS": -26.5}, "spread_in_decades": 18.7, "rate_over_that_with_D_for_every_moving_H": 0.7}, "reverse at 400 °C": {"log10_per_second": {"HSE06": -7.3, "HISS": -10.2}, "spread_in_decades": 11.1, "rate_over_that_with_D_for_every_moving_H": 0.8}}, "electrons_in_HSE06": {"gap of β-Ga₂O₃, eV": 4.19, "start": {"iao_charges": {"F250": -0.54, "H251": 0.44, "Si174": 1.36, "Si165": 1.44}, "localised orbitals over the valence edge of β-Ga₂O₃": [{"eV": 0.15, "spin": "both", "filling": 1.0, "largest_shares": {"Si174": 0.24, "Si165": 0.19, "O206": 0.08, "O227": 0.06}}]}, "top": {"iao_charges": {"F250": -0.58, "H251": 0.41, "Si174": 1.4, "Si165": 1.4}, "localised orbitals over the valence edge of β-Ga₂O₃": [{"eV": 1.21, "spin": "both", "filling": 1.0, "largest_shares": {"Si174": 0.24, "Si165": 0.24, "F250": 0.18, "O206": 0.08}}]}, "end": {"iao_charges": {"F250": -0.52, "H251": -0.14, "Si174": 1.88, "Si165": 1.55}}}, "ends_in_HSE06": {"start": [{"atom": "F250", "bonds_angstrom": {"H251": 0.968}}, {"atom": "H251", "bonds_angstrom": {"F250": 0.968}}, {"atom": "Si174", "bonds_angstrom": {"O222": 1.63, "O206": 1.647, "O220": 1.719}, "bond_angles_degrees": [93.1, 106.5, 108.1]}, {"atom": "Si165", "bonds_angstrom": {"O227": 1.641, "O235": 1.658, "O124": 1.681}, "bond_angles_degrees": [104.8, 107.1, 110.5]}], "end": [{"atom": "F250", "bonds_angstrom": {"Si174": 1.574}}, {"atom": "H251", "bonds_angstrom": {"Si165": 1.439}}, {"atom": "Si174", "bonds_angstrom": {"F250": 1.574, "O220": 1.596, "O222": 1.597, "O206": 1.613}, "bond_angles_degrees": [101.9, 106.1, 107.0, 110.7, 114.6, 116.3]}, {"atom": "Si165", "bonds_angstrom": {"H251": 1.439, "O227": 1.632, "O235": 1.64, "O124": 1.681}, "bond_angles_degrees": [106.5, 106.7, 108.6, 110.0, 111.2, 113.6]}]}, "near_atoms_in_HSE06_angstrom": {"start": {"H251": [-0.01, -0.51, 0.46], "O125": [-0.08, -0.18, -0.99], "F250": [0.17, -0.73, 1.39], "Ga47": [1.61, 0.1, -1.78], "Ga54": [-1.29, 1.06, -1.81], "Ga48": [-0.48, -1.9, -1.89], "O124": [2.0, 1.91, -0.54], "O137": [-0.64, 2.65, -0.95], "O144": [2.65, -1.0, -0.43], "O145": [0.55, -2.96, -0.66], "Si165": [1.92, 2.14, 1.12], "Si174": [-0.41, 2.36, 2.45], "O121": [-2.2, -2.32, -1.12], "O222": [-1.49, 1.15, 2.58], "O227": [2.66, 0.86, 1.83], "O205": [2.16, -1.42, 3.17], "O220": [-1.56, 3.44, 1.76], "Si181": [3.28, -0.41, 2.61], "Ga59": [-1.73, 3.94, -0.21], "Si156": [-2.6, 0.32, 3.42], "O196": [-1.23, -2.97, 3.07], "O235": [2.78, 3.53, 1.41], "O206": [-0.09, 2.86, 3.98], "Ga46": [3.98, 2.4, -1.79], "O215": [-3.96, 2.42, 1.67], "O142": [4.87, 1.37, -0.41], "O203": [-0.29, -5.06, 1.62], "Si182": [-3.2, 3.73, 2.16], "O197": [-3.44, 1.22, 4.49], "O129": [4.09, 4.17, -0.8], "Si152": [3.52, 4.81, 0.67], "O224": [-3.17, 5.11, 1.28], "Si168": [0.17, 4.15, 4.98], "O104": [-2.79, 5.03, -3.02], "Ga50": [-4.32, 4.44, -2.09], "O184": [-0.83, -5.19, 4.22]}, "top, those over 0.1 Å from the start": {"H251": [0.0, 0.0, 0.0], "F250": [0.31, 0.63, 1.28], "Ga47": [1.73, 0.12, -1.82], "Ga54": [-1.26, 1.1, -1.92], "O222": [-1.59, 1.25, 2.71], "O227": [2.78, 0.91, 1.81], "O197": [-3.53, 1.14, 4.58]}, "end, those over 0.1 Å from the start": {"H251": [1.02, 2.23, 1.26], "O125": [0.1, -0.17, -1.05], "F250": [-0.68, 3.1, 1.84], "Ga47": [1.74, 0.06, -1.9], "Ga54": [-1.15, 1.01, -1.82], "Ga48": [-0.35, -1.89, -1.85], "O124": [2.41, 1.92, -0.81], "O137": [-0.51, 2.66, -1.13], "O144": [2.78, -1.05, -0.52], "Si165": [2.4, 2.1, 0.87], "Si174": [-1.27, 2.66, 3.23], "O121": [-2.1, -2.26, -1.11], "O222": [-1.75, 1.17, 2.93], "O227": [2.96, 0.76, 1.61], "O205": [2.04, -1.34, 3.12], "O220": [-2.52, 3.61, 3.52], "Ga59": [-1.74, 3.97, -1.02], "Si156": [-2.81, 0.21, 3.67], "O235": [3.23, 3.46, 1.25], "O206": [-0.26, 2.85, 4.48], "Ga46": [4.07, 2.33, -1.88], "O142": [5.02, 1.32, -0.49], "Si182": [-3.71, 3.85, 2.45], "O197": [-3.71, 1.02, 4.73], "O129": [4.3, 4.22, -0.95], "Si152": [3.72, 4.84, 0.54], "O224": [-3.17, 5.06, 1.48], "Si168": [-0.03, 4.28, 5.25], "O104": [-2.59, 4.82, -2.79]}}, "run_times": ["r²SCAN relaxation in our DFT code (249 atoms): 51 s on 16 vCPUs (AMD EPYC).", "r²SCAN single point with a search for lower states in our DFT code, 2 runs (248 to 249 atoms): 101 to 326 s each on 16 vCPUs (AMD EPYC, Intel Xeon Platinum 8488C).", "sketches of the reaction's routes from a model of springs: 4 s on 2 vCPUs (Intel Xeon).", "searches for saddles and their ends with a learned potential, and not DFT (250 atoms): 104 s on one shared H100.", "r²SCAN single point in our DFT code, 5 runs (250 atoms): 58 to 72 s each on 16 vCPUs (AMD EPYC, AMD EPYC 9755, Intel Xeon).", "r²SCAN relaxation of a reaction's end in our DFT code, 5 runs (248 to 250 atoms): 77 to 165 s each on 16 vCPUs (AMD EPYC, AMD EPYC 9755, Intel Xeon).", "r²SCAN relaxation of a reaction's end in our DFT code, 6 runs (250 atoms): 11 to 15 s each on one H100.", "search of the reaction's routes with the learned potential PET-MAD (250 atoms): 1,213 s on 16 vCPUs (AMD EPYC).", "r²SCAN elastic band in our DFT code, 2 runs (250 atoms): 139 to 258 s each on one H100.", "r²SCAN single point with a search for lower states in our DFT code, 3 runs (250 atoms): 12 s each on one H100.", "HSE06 relaxation in our DFT code (249 atoms): 293 s on 16 vCPUs (AMD EPYC).", "HSE06 single point with a search for lower states in our DFT code (249 atoms): 37 s on one H200.", "HSE06 relaxation of a reaction's end in our DFT code, 3 runs (248 to 250 atoms): 14 to 21 s each on one H100.", "HSE06 elastic band in our DFT code (250 atoms): 215 s on one H100.", "HSE06 single point with a search for lower states in our DFT code, 4 runs (248 to 250 atoms): 34 to 38 s each on one H100.", "HISS single point with a search for lower states in our DFT code, 5 runs (248 to 250 atoms): 50 to 61 s each on one H100.", "RPBE single point with a search for lower states in our DFT code, 3 runs (250 atoms): 11 s each on one H100.", "RPBE single point with a search for lower states in our DFT code, 2 runs (248 to 249 atoms): 152 to 153 s each on 16 vCPUs (Intel Xeon).", "r²SCAN+rVV10 single point with a search for lower states in our DFT code, 3 runs (250 atoms): 12 s each on one H100.", "r²SCAN+rVV10 single point with a search for lower states in our DFT code, 2 runs (248 to 249 atoms): 123 to 170 s each on 16 vCPUs (AMD EPYC, Intel Xeon).", "r²SCAN displacements of hydrogen in our DFT code, 3 runs (250 atoms): 253 to 338 s each on 16 vCPUs (AMD EPYC 9755, Intel Xeon 6975P-C)."]}